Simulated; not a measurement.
{"title": "Mg dissolved in Ta₂C", "series": ["Guests in Ta₂C, between the sites", "Guests in Ta₂C, on the Ta site", "Mg in conducting carbides, between the sites", "Mg in conducting carbides, on a metal's site"], "method": "Plane-wave PAW DFT in our DFT code, in a neutral periodic cell of the ideal crystal, of fixed size, at 0 K, with no zero-point energy or spin–orbit coupling. The learned potential PET-OMat-S 1.0 proposed starting structures, and gives none of the values. r²SCAN relaxed them with quicker settings: a 2×2×2 k-mesh, a smearing of 0.2 eV, coarser grids, larger cores for a host's late metals, and plane waves that fade out around 390 eV. r²SCAN's energies are single points at those structures, on a 6×6×6 mesh (interpolated from a coarser one) with that cutoff at 390 eV and a search for lower electronic and magnetic states, and are extrapolated from a smearing of 0.1 eV to none. PBEsol, RPBE and optB86b-vdW gave single points on the coarse mesh, with spin only where r²SCAN has moments and with those structures stretched to each one's own lattice, and take r²SCAN's correction for the mesh. Tantalum has 13 valence electrons.", "definitions": "A solution energy is that of putting one guest atom in the crystal, and is positive where that costs energy. The guest comes from hexagonal close-packed Mg. A removed host atom goes to a reservoir at either of two limits. Each is where the host meets that pure element (body-centred cubic Ta; diamond) or, if that comes first, where the other element's vacancies cost nothing. Each method has its own limits, which are named as in r²SCAN. These are outer bounds, which ignore antisites, the host's other compounds and any that the guest would form. A relaxation volume is by how much the defect would swell the crystal at a fixed shape (which the bulk modulus also assumes), from the cell's pressure. The strain energy is roughly what that swelling would take off the solution energy, and hasn't been taken off. A route's highest saddle includes the making of any vacancy, and so is its activation energy in equilibrium, along its easiest direction. Routes and sites that aren't listed aren't compared, and may be lower.", "known_errors": "These solution energies haven't been checked against measurements. Interstitials' barriers in compounds haven't been checked against measurements. In compounds, activation energies were on average 51% off the measured ones, and 9 of 10 were too high. That misses our mark for the values. In tests, a final mesh 1.6 times as dense moved 9 solution energies by 0.03 eV on average (0.9% of their size, and 0.06 eV at most). Cells of twice the size moved 15 solution energies by 0.05 eV on average (1.4% of their size, and 0.19 eV at most). VASP in our DFT code's place moved 9 solution energies by 0.01 eV on average (0.3% of their size, and 0.03 eV at most).", "host": {"name": "Ta₂C", "structure": "anti-CdI₂ type", "space_group": "P-3m1 (164)", "r²SCAN lattice constants, Å": [3.11, 3.11, 4.942], "r²SCAN bulk modulus, GPa": 270, "supercell": "108 sites, at least 11.85 Å from their images", "formation energy, eV per atom": {"r²SCAN": -0.73, "PBEsol": -0.67, "RPBE": -0.66, "optB86b-vdW": -0.66}, "r²SCAN mean Bader charges, e": {"Ta": 1.0, "C": -2.01}, "r²SCAN chemical potentials, in eV from the pure elements'": {"Ta-rich": {"Ta": 0.0, "C": -2.19}, "C-rich": {"Ta": -1.1, "C": 0.0}}}, "sites": {"on the Ta site": {"solution energy, eV": {"against pure Ta": {"r²SCAN": 2.27, "PBEsol": 2.51, "RPBE": 2.33, "optB86b-vdW": 2.36}, "Ta-rich": {"r²SCAN": 2.27, "PBEsol": 2.51, "RPBE": 2.33, "optB86b-vdW": 2.36}, "C-rich": {"r²SCAN": 1.17, "PBEsol": 1.51, "RPBE": 1.34, "optB86b-vdW": 1.36}}, "agreement": "r²SCAN, PBEsol, RPBE and optB86b-vdW put its value against pure Ta from 2.27 to 2.51 eV, a spread of 11% of r²SCAN's value.", "in r²SCAN": {"guest's nearest atoms' distances, Å": {"C": [2.29, 2.29, 2.29]}, "guest's Bader charge, e": 1.62, "guest's Bader volume, Å³": 5.0, "guest's moment, μB": 0.0, "relaxation volume, Å³": 0.6, "those distances in the perfect crystal, Å": {"C": [2.19, 2.19, 2.19]}, "guest's distance from the site, Å": 0.07, "largest move of a host atom, Å": 0.06, "strain energy of the fixed cell, eV": 0.0, "atoms around the guest (x y z from it, Å)": "C 0.00 1.84 1.37; C -1.60 -0.92 1.37; C 1.60 -0.92 1.37; Ta -1.57 0.91 -2.38; Ta 1.57 0.91 -2.38; Ta 0.00 -1.82 -2.38; Ta -3.08 -0.01 0.08; Ta -1.54 -2.66 0.08; Ta -1.53 2.67 0.08; Ta 1.53 2.67 0.08; Ta 1.54 -2.66 0.08; Ta 3.08 -0.01 0.08; Ta -1.53 0.88 2.57; Ta 0.00 -1.77 2.57; Ta 1.53 0.88 2.57"}}, "added, as an interstitial": {"solution energy, eV": {"r²SCAN": 7.32, "PBEsol": 6.94, "RPBE": 7.03, "optB86b-vdW": 6.93}, "agreement": "r²SCAN, PBEsol, RPBE and optB86b-vdW put it from 6.93 to 7.32 eV, a spread of 5% of r²SCAN's value.", "in r²SCAN": {"form": "The guest lies off the sites, 2.17 Å from the nearest.", "guest's nearest atoms' distances, Å": {"Ta": [2.39, 2.39, 2.39, 2.39, 2.39, 2.39], "C": [2.45, 2.45]}, "guest's Bader charge, e": 1.37, "guest's Bader volume, Å³": 4.5, "guest's moment, μB": 0.0, "relaxation volume, Å³": 17.8, "atoms around the guest (x y z from it, Å)": "Ta -1.71 -0.98 -1.35; Ta 0.00 1.97 -1.35; Ta -1.71 0.98 1.35; Ta 0.00 -1.97 1.35; Ta 1.71 -0.98 -1.35; Ta 1.71 0.98 1.35; C 0.00 0.00 -2.45; C 0.00 0.00 2.45", "strain energy of the fixed cell, eV": 0.18}}}, "compared": {"Ta-rich": {"lowest of these sites": {"r²SCAN": "Ta site", "PBEsol": "Ta site", "RPBE": "Ta site", "optB86b-vdW": "Ta site"}, "each route's highest saddle over the guest on its lowest site, eV": {"as an interstitial": {"r²SCAN": 8.24, "PBEsol": 7.63, "RPBE": 7.81, "optB86b-vdW": 7.66}, "by Ta vacancies": {"r²SCAN": 8.47, "PBEsol": 8.58, "RPBE": 8.0, "optB86b-vdW": 8.27}}, "lowest of these routes": {"r²SCAN": "as an interstitial", "PBEsol": "as an interstitial", "RPBE": "as an interstitial", "optB86b-vdW": "as an interstitial"}}, "C-rich": {"lowest of these sites": {"r²SCAN": "Ta site", "PBEsol": "Ta site", "RPBE": "Ta site", "optB86b-vdW": "Ta site"}, "each route's highest saddle over the guest on its lowest site, eV": {"as an interstitial": {"r²SCAN": 9.34, "PBEsol": 8.63, "RPBE": 8.8, "optB86b-vdW": 8.65}, "by Ta vacancies": {"r²SCAN": 7.37, "PBEsol": 7.58, "RPBE": 7.01, "optB86b-vdW": 7.27}}, "lowest of these routes": {"r²SCAN": "by Ta vacancies", "PBEsol": "by Ta vacancies", "RPBE": "by Ta vacancies", "optB86b-vdW": "by Ta vacancies"}}}, "run_times": ["r²SCAN relaxation of the perfect supercell, in our DFT code (108 atoms): 64 s on 16 vCPUs (AMD EPYC).", "r²SCAN single points at the full cutoff, on the fine mesh with a search for lower electronic states, and on the coarse mesh, in our DFT code (108 atoms): 641 s on 16 vCPUs (AMD EPYC).", "single points in PBEsol, RPBE, optB86b-vdW, in our DFT code (108 atoms): 114 s on 8 vCPUs (AMD EPYC).", "relaxations of a reference crystal or molecule in each functional, in our DFT code, 8 runs (1 to 8 atoms): 4 to 23 s each on 8 vCPUs (AMD EPYC).", "a search for single sites' forms with the learned potential PET-OMat-S 1.0, which only proposes structures (108 atoms): 53 s on 4 vCPUs (AMD EPYC).", "r²SCAN relaxations of one site, in our DFT code (108 atoms): 76 s on 8 vCPUs (AMD EPYC 9755).", "r²SCAN single points at the full cutoff, on the fine mesh with a search for lower electronic states, and on the coarse mesh, in our DFT code, 6 runs (108 to 109 atoms): 29 to 38 s each on one H100.", "single points in PBEsol, RPBE, optB86b-vdW, in our DFT code, 2 runs (108 to 109 atoms): 10 to 27 s each on one H100.", "a search for forms and paths with the learned potential PET-OMat-S 1.0, which only proposes structures (109 atoms): 972 s on 8 vCPUs (Intel Xeon).", "a stretch of the search for the lowest path, which is many r²SCAN relaxations and elastic bands, in our DFT code (109 atoms): 426 s on one H100."]}